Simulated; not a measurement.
{"formula": "Ca3NpO6", "space_group": "R-3", "property": "relaxed structure and formation energy", "method": {"name": "r²SCAN+U (U = 1 eV on Np)", "program": "dft", "known_error": "On 18 oxides and halides of Np and Pu in our tests, each left out of the fit of its elements' energies, it missed measured formation enthalpies by 0.04 eV per atom on average, but, partly against estimated enthalpies, it put some halides 0.05 to 0.27 too low."}, "notes": ["A learned potential took the relaxation's first steps, and DFT finished it. No distortion of lower symmetry was looked for, except any that an order of spins or orbitals brings, so the crystal may be unstable against one.", "The values with spin–orbit coupling rest on a further run, with no atom moved and the spins started along c. All the others leave it out.", "The hull is built from a list of measured and predicted phases of these elements, in the same method. Most of those were relaxed by a learned potential and then loosely by DFT, which in a few left the potential's cell as it was.", "The energies of the metals with a U, and of O₂, F₂ and Cl₂, each have a shift that is fitted to measured formation enthalpies.", "A label such as Np1 counts that element's sites, in the structure's order.", "The formation energy is relative to fcc Ca, Np's fitted energy and O₂'s fitted energy.", "Our list of phases has no other structure of this formula, so none was compared.", "The moments on neptunium are the spins alone, without the orbital moment, which opposes the spin and is usually as large or larger. The real moments on neptunium, and their order, may be quite different, or they may vanish.", "Neptunium has no stable isotope, so this crystal is radioactive.", "The formation energy isn't corrected for spin–orbit coupling.", "In our tests on NpO₂ and PuO₂, the gap in r²SCAN+U was 0.9 to 1.4 eV too narrow (against the measured gaps in McCleskey et al., J. Appl. Phys. 113, 013515, 2013).", "With spin–orbit coupling a gap in r²SCAN+U is usually too narrow, so it needn't be nearer the real one than the gap without.", "r²SCAN+U can choose the wrong magnetic order, or give one to a crystal that really has none."], "caution": "Some of these results are doubtful; see the notes after them.", "structure": {"cell": {"a": 9.594, "c": 11.343}, "sites": [["Ca", "18f", 0.0391, 0.2676, 0.21], ["Np", "3a", 0, 0, 0], ["Np", "3b", 0, 0, 0.5], ["O", "18f", 0.0263, 0.181, 0.8875], ["O", "18f", 0.0294, 0.1979, 0.4052]], "relaxed_in": "r²SCAN+U (U = 1 eV on Np)", "before_relaxation": {"source": "a calculated one from the Alexandria database", "space_group": "R-3", "cell": {"a": 9.67, "c": 11.443}, "sites": [["Ca", "18f", 0.0391, 0.2673, 0.2101], ["Np", "3a", 0, 0, 0], ["Np", "3b", 0, 0, 0.5], ["O", "18f", 0.0264, 0.1809, 0.888], ["O", "18f", 0.0305, 0.1976, 0.4051]]}}, "values": {"formation_energy_eV_per_atom": -3.321, "energy_above_hull_meV_per_atom": 0, "band_gap_eV": 3.1, "gap_is_direct": false, "least_direct_gap_eV": 3.11, "density_g_per_cm3": 4.99, "volume_Å3_per_atom": 15.07, "magnetic_order": "ferrimagnetic", "kind_of_order_is_decided_in_this_method": false, "net_moment_μB_per_formula_unit": 0.0, "band_gap_with_spin_orbit_eV": 2.7, "dimensions_of_bonding": 3, "is_polar": false, "nearest_neighbours_Å": {"Np–O": 2.07, "Ca–O": 2.3}, "neighbours": {"Ca": "6 O at 2.30 to 2.48 Å", "Np1": "6 O at 2.07 Å [NpO₆ octahedron, angles 86 to 94°]", "Np2": "6 O at 2.07 Å [NpO₆ octahedron, angles 84 to 96°]", "O1": "1 Np at 2.07 Å and 3 Ca (1 at 2.30 and 2 at 2.39 Å)", "O2": "1 Np at 2.07 Å and 3 Ca (1 at 2.30, 1 at 2.37 and 1 at 2.48 Å)"}, "shortest_distances_of_other_pairs_Å": {"Ca–Np": 3.38, "Ca–Ca": 3.51}, "lowest_mixture_of_other_formulas": [{"formula": "Ca2NpO5", "space_group": "P2_1/c", "share_of_atoms": 0.8, "formation_energy_eV_per_atom": -3.274, "structure_is_by_analogy": true}, {"formula": "CaO", "space_group": "Fm-3m", "share_of_atoms": 0.2, "formation_energy_eV_per_atom": -3.293, "structure_is_from": "the Materials Project"}], "energy_above_that_mixture_meV_per_atom": -44}, "notes_on_the_results": {"notes": ["The lowest orders that were compared lie within 1 meV per magnetic atom of each other, so in this method the crystal would order only below about 10 K, if at all, unless other pairs of spins couple more strongly.", "Through its 6 O, Ca shares edges with 4 Ca and 2 Np, and corners with 4 Ca (Ca–O–Ca 117 to 121°) and 2 Np. Through its 6 O, each Np shares edges with 6 Ca, and corners with 6 Ca.", "The relaxed crystal is itself among the listed phases, one built by analogy with a form of Ca₃UO₆.", "The magnetic order is undecided, since the lowest states are too close to rank with confidence. Its opposed Np moments are equal, as in an antiferromagnet, and it counts as ferrimagnetic only because no symmetry relates their sites.", "Occupations of the f shells' natural orbitals, out of 1 for each spin, with U = 1 eV on Np: Np1, majority 1.00, 0.37 × 3, 0.14 × 2, 0.11 and minority 0.27 × 2, 0.25, 0.13 × 2, 0.11, 0.00; Np2, majority 1.00, 0.37 × 3, 0.14, 0.12 × 2 and minority 0.28, 0.26 × 2, 0.14, 0.12 × 2, 0.00. These 5f orbitals are found without spin–orbit coupling, which would mix them, so the real states are combinations of them.", "The electrons with a U may settle in several states, and this is the lowest that a search found in this cell.", "The band gap runs from the top of the valence bands at Γ in the spin of the positive moments to the bottom of the conduction bands at the zone-boundary point k = (0.5, 0.5, 0) in the other. The least direct gap within one spin lies at the zone-boundary point k = (0.5, 0, 0.5). Here k is in the reciprocal axes of the conventional cell."]}, "run_times": {"relaxation_and_ground_state": ["The learned potential PET-OMat, first guess at the structure, which DFT may not use (20 atoms): 10 s on 4 vCPUs (AMD EPYC).", "r²SCAN+U single point, 7 runs (20 atoms): from 20 s (32 k-points, light settings) to 51 s (32 k-points, spin-polarised) on 4 vCPUs (Intel Xeon), summing to 3.9 min.", "r²SCAN+U single point, 10 runs (spin-polarised): from 25 s (40 atoms, 16 k-points, light settings) to 2.6 min (80 atoms, 8 k-points, light settings) on 16 vCPUs, summing to 11 min.", "r²SCAN+U search for the lowest filling of the orbitals, 2 runs (20 atoms, 3×3×3 k-mesh, spin-polarised, light settings): 37 s to 8.3 min each on 4 vCPUs (Intel Xeon).", "r²SCAN+U relaxation (20 atoms, 32 k-points, spin-polarised, 7 steps): 60 s on 16 vCPUs (Intel Xeon).", "r²SCAN+U single point with band energies, 3 runs (20 atoms, spin-polarised): from 16 s (3×3×3 k-mesh, bands at 13 k-points) to 64 s (128 k-points, bands at 79 k-points) on 16 vCPUs (Intel Xeon), summing to 2.0 min.", "r²SCAN+U+SOC single point with band energies, 2 runs (20 atoms, 3×3×3 k-mesh): 1.9 min (bands at 13 k-points) and 6.2 min (with a search for the band edges over many further k-points) on 16 vCPUs (Intel Xeon).", "Together these used 6.7 vCPU-hours."]}}